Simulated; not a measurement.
{"formula": "Hf2PdN", "space_group": "Cmcm", "property": "relaxed structure and formation energy", "method": {"name": "r²SCAN", "program": "dft", "known_error": "On compounds other than oxides and halides in our tests, it missed measured formation enthalpies by 0.06 eV per atom and volumes by 1.6% on average. Its competing phases and elements may have used any of our builds. Put on one zero, their energies agreed within 0.13 meV per atom in nine of ten, but about one magnetic run in fifty ended in another state."}, "notes": ["A learned potential took the relaxation's first steps, and DFT finished it. No distortion of lower symmetry was looked for, except any that an order of spins or orbitals brings, so the crystal may be unstable against one.", "The values with spin–orbit coupling rest on a further run, with no atom moved. All the others leave it out.", "The hull is built from a list of measured and predicted phases of these elements, in the same method. Most of those were relaxed by a learned potential and then loosely by DFT, which in a few left the potential's cell as it was.", "In our tests the cohesive energies of 22 transition metals missed by 0.4 eV per atom on average, and a compound carries its elements' errors in proportion.", "The states at the Fermi level are averaged over about 0.1 eV.", "A label such as Hf1 counts that element's sites, in the structure's order.", "The formation energy is relative to hcp Hf, fcc Pd (ferromagnetic in r²SCAN, unlike the real metal; the moments lower that metal by about 10 meV per Pd atom) and N₂ molecules.", "Our list of phases has no other structure of this formula, so none was compared."], "values": {"formation_energy_eV_per_atom": -1.265, "energy_above_hull_meV_per_atom": 62, "cohesive_energy_eV_per_atom": 6.67, "band_gap_eV": 0.0, "states_at_fermi_level_per_eV_per_atom": 0.67, "unenhanced_sommerfeld_coefficient_mJ_per_K2_per_mol_of_atoms": 1.57, "density_g_per_cm3": 13.26, "volume_Å3_per_atom": 14.94, "magnetic_order": "none", "formation_energy_with_spin_orbit_eV_per_atom": -1.265, "band_gap_with_spin_orbit_eV": 0.0, "states_at_fermi_level_with_spin_orbit_per_eV_per_atom": 0.63, "dimensions_of_bonding": 3, "is_polar": false, "nearest_neighbours_Å": {"Hf–N": 2.23, "Pd–Pd": 2.71}, "neighbours": {"Hf1": "2 N at 2.26 Å (89° apart), 6 Pd (4 at 2.91 and 2 at 2.92 Å) and 7 Hf (1 at 3.17, 2 at 3.18 and 4 at 3.29 Å)", "Hf2": "4 N (2 at 2.23 and 2 at 2.26 Å), 1 Pd at 2.74 Å and 11 Hf at 3.07 to 3.29 Å", "Pd": "4 Pd (2 at 2.71 and 2 at 3.18 Å) and 7 Hf (1 at 2.74, 4 at 2.91 and 2 at 2.92 Å)", "N": "6 Hf (2 at 2.23 and 4 at 2.26 Å) [NHf₆ octahedron, angles 86 to 94°]"}, "lowest_mixture_of_other_formulas": [{"formula": "Hf4Pd2N", "space_group": "Fd-3m", "share_of_atoms": 0.5, "formation_energy_eV_per_atom": -1.032, "structure_is_by_analogy": true}, {"formula": "HfN", "space_group": "P6_3/mmc", "share_of_atoms": 0.357, "formation_energy_eV_per_atom": -1.918, "structure_is_from": "OQMD"}, {"formula": "HfPd3", "space_group": "P6_3/mmc", "share_of_atoms": 0.143, "formation_energy_eV_per_atom": -0.881, "structure_is_from": "the Materials Project"}], "energy_above_that_mixture_meV_per_atom": 62}, "structure": {"cell": {"a": 3.181, "b": 16.72, "c": 4.496}, "sites": [["Hf", "4c", 0, 0.1011, 0.25], ["Hf", "4c", 0, 0.2907, 0.25], ["Pd", "4c", 0, 0.4547, 0.25], ["N", "4c", 0, 0.6975, 0.25]], "relaxed_in": "r²SCAN", "before_relaxation": {"source": "a calculated one from the Alexandria database", "space_group": "Cmcm", "cell": {"a": 3.182, "b": 16.861, "c": 4.518}, "sites": [["Hf", "4c", 0, 0.1021, 0.25], ["Hf", "4c", 0, 0.29, 0.25], ["Pd", "4c", 0, 0.4537, 0.25], ["N", "4c", 0, 0.6976, 0.25]]}}, "notes_on_the_results": {"notes": ["Through its 2 N, Hf1 shares an edge with 1 Hf, and corners with 8 Hf (Hf–N–Hf 89 to 179°). Through its 4 N, Hf2 shares edges with 5 Hf, and corners with 10 Hf (Hf–N–Hf 91 to 179°). That count leaves out Pd.", "The HfN in the mixture lies 39 meV per atom below a measured form, which is in space group Fm-3m (COD 1539063).", "No lower state came from starting with parallel spins."]}, "run_times": {"relaxation_and_ground_state": ["The learned potential PET-MAD, first guess at the structure, which DFT may not use (8 atoms): 9 s on 4 vCPUs (AMD EPYC).", "r²SCAN single point, 5 runs (8 atoms): from 13 s (336 k-points, light settings) to 33 s (972 k-points) on 4 vCPUs (Intel Xeon), summing to 1.9 min.", "r²SCAN relaxation, 2 runs (8 atoms): 6 s (336 k-points, 6 steps) and 16 s (972 k-points, 5 steps) on 16 vCPUs.", "r²SCAN single point with band energies (8 atoms, 384 k-points, bands at 319 k-points): 24 s on 16 vCPUs (Intel Xeon).", "r²SCAN single point with density of states (8 atoms, 189 k-points, 1,512-point k-mesh for the density of states): 10 s on 16 vCPUs (Intel Xeon).", "r²SCAN+SOC single point with density of states (8 atoms, 189 k-points, 1,512-point k-mesh for the density of states): 24 s on 16 vCPUs (AMD EPYC).", "Together these used 29 vCPU-minutes."]}}